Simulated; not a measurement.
{"formula": "Tl2HgGeSe4", "space_group": "I-42m", "property": "orbital make-up of the electronic states", "method": {"name": "r²SCAN+rVV10, with Löwdin's projections of the states", "program": "our DFT code", "known_error": "In our tests on 61 crystals, our DFT code and VASP agreed within 0.05 eV on a centre and 1 point on a share nine times in ten, but another choice of orbitals often changes a share by 10 to 60% of itself, and typically moves a centre by 0.1 eV, or by 0.3 for an early metal's d and 0.7 for a metal's p."}, "notes": ["Our DFT code projects the states on free atoms' orbitals, made orthogonal by Löwdin's method, and our own script averages over energy, so counts and shares are approximate.", "A shell's centre is the mean energy of the middle 80% of its filled states, over all its element's atoms, and its marks are the means around their 10% and 90% points. Its count includes its share of the bonds, so a formally empty shell has one too.", "Energies are from the valence-band top, and states are counted down to −17 eV. A shell may have gaps between its marks, so its centre is a mean and needn't be a level. Weight in a distant band can pull a mark far out, and the centre too.", "The shares of the highest filled and the lowest empty state are means over any states that are degenerate with them. Those within 0.3 eV can differ, since a flatter band nearby can outweigh that state.", "The rest of the states lies in shells that aren't named, such as most elements' outer s, or in no orbital, as between the atoms. Most metals' empty p shells aren't projected on, so their neighbours' counts and shares take in part of that weight.", "These states are calculated without spin–orbit coupling, which would split Hg 5d, Se 4p and Tl 6p.", "The remaining notes are on the crystal's structure and ground state.", "Without spin–orbit coupling, a narrow gap in r²SCAN+rVV10 of a compound of Sb, Te, Hg or Tl can be too wide as well as too narrow.", "With spin–orbit coupling a gap in r²SCAN+rVV10 is usually too narrow, so it needn't be nearer the real one than the gap without."], "structure": {"cell": {"a": 7.971, "c": 6.809}, "sites": [["Tl", "4c", 0, 0.5, 0], ["Hg", "2a", 0, 0, 0], ["Ge", "2b", 0, 0, 0.5], ["Se", "8i", 0.167, 0.167, 0.2854]], "relaxed_in": "r²SCAN+rVV10", "starting_structure": "a calculated one, made by putting other elements into a structure from the Materials Project or the Crystallography Open Database and relaxing it with the learned potential PET-OMat"}, "values": {"filled_shells": {"Tl 6s": {"electrons_per_atom": 1.9, "centre_eV": -4.66, "lower_mark_eV": -6.6, "upper_mark_eV": -1.1}, "Tl 6p": {"electrons_per_atom": 1.1, "centre_eV": null, "lower_mark_eV": null, "upper_mark_eV": -1.5}, "Hg 5d": {"electrons_per_atom": 10.0, "centre_eV": -6.81, "lower_mark_eV": -7.1, "upper_mark_eV": -5.8}, "Ge 4s": {"electrons_per_atom": 1.3, "centre_eV": -9.73, "lower_mark_eV": -14.3, "upper_mark_eV": -7.0}, "Ge 4p": {"electrons_per_atom": 2.2, "centre_eV": null, "lower_mark_eV": null, "upper_mark_eV": -2.8}, "Se 4p": {"electrons_per_atom": 4.5, "centre_eV": -2.49, "lower_mark_eV": -6.0, "upper_mark_eV": -0.9}}, "shares_within_0.3_eV_of_the_valence_band_top_percent": {"Se 4p": 70, "Tl 6s": 26, "Hg 5d": 1, "Tl 6p": 1, "the rest": 2}, "shares_within_0.3_eV_of_the_conduction_band_bottom_percent": {"Tl 6p": 38, "Se 4p": 26, "Ge 4s": 10, "Ge 4p": 2, "the rest": 22}, "shares_of_the_highest_filled_state_percent": {"Se 4p": 70, "Tl 6s": 28, "Hg 5d": 1, "the rest": 2}, "shares_of_the_lowest_empty_state_percent": {"Se 4p": 31, "Tl 6p": 23, "Ge 4s": 15, "Ge 4p": 2, "the rest": 29}}, "ground_state": {"method": "r²SCAN+rVV10", "program": "our DFT code", "energy_above_hull_meV_per_atom": 0, "magnetic_order": "none"}, "notes_on_the_results": {"notes": ["Part of Tl 6p lies far down, among the s bands, which pull its lower mark down to −13.3 eV, and can pull its centre too, which comes out at −4.70 eV, so neither is given as a value.", "Part of Ge 4p lies far down, among the s bands, which pull its lower mark down to −13.1 eV, and can pull its centre too, which comes out at −5.89 eV, so neither is given as a value."]}, "run_times": {"this_property": ["Our DFT code, r²SCAN+rVV10 single point with density of states (8 atoms, 6×6×6 k-mesh, 11×11×11 k-mesh for the density of states): 23 s on 16 vCPUs (Intel Xeon)."]}}